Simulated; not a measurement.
{"formula": "Rb2CuVS4", "space_group": "Fddd", "property": "relaxed structure and ground state", "method": {"name": "optB88-vdW", "program": "VASP 6.6.1", "in_general": "The crystal is relaxed with density functional theory in VASP, a plane-wave PAW code, using optB88-vdW, a nonlocal van der Waals functional, with spin. DFT starts from a learned potential's guess (PET-MAD or PET-OMat) where that lies near the starting structure, and from the starting structure too where the guess goes far. A few collinear magnetic orders are tried wherever a moment survives, and the relaxation keeps the starting symmetry unless such an order lowers it. All this is at 0 K, for perfectly ordered crystals, without zero-point energy, spin–orbit coupling or a Hubbard U. VASP gives the energies, forces and stresses, and our own optimiser moves the atoms and the cell, with the stress corrected for the finite cutoff."}, "values": {"volume_Å3_per_atom": 26.22, "density_g_per_cm3": 3.27, "formation_energy_eV_per_atom": -1.155, "band_gap_eV": 1.26, "least_direct_gap_eV": 1.51, "magnetic_order": "none"}, "structure": {"origin_choice": 2, "cell": {"a": 5.448, "b": 13.255, "c": 23.239}, "sites": [["Rb", "16g", 0.125, 0.125, 0.4463], ["Cu", "8a", 0.125, 0.125, 0.125], ["V", "8b", 0.125, 0.125, 0.625], ["S", "32h", 0.1053, 0.2794, 0.9291]], "relaxed_in": "optB88-vdW", "starting_structure": "a measured one from the Crystallography Open Database", "before_relaxation": {"space_group": "Fddd", "origin_choice": 2, "cell": {"a": 5.448, "b": 13.31, "c": 23.431}, "sites": [["Rb", "16g", 0.125, 0.125, 0.4469], ["Cu", "8a", 0.125, 0.125, 0.125], ["V", "8b", 0.125, 0.125, 0.625], ["S", "32h", 0.105, 0.2802, 0.9284]]}}, "measured": ["Measured at 293 K: a = 5.448 Å, b = 13.310 Å and c = 23.431 Å (Rumpf et al., European Journal of Solid State and Inorganic Chemistry 34, 1187, 1997; COD 4030899). The relaxed volume is 1.2% smaller. In the measured cell, the relaxed fractional coordinates put every atom within 0.02 Å of its measured place."], "notes_on_the_results": {"notes": ["Relaxed Rb₂CuVS₄: space group Fddd, 16 atoms in the primitive cell, 26.22 Å³ per atom, 3.27 g/cm³", "Neighbours: Rb has 8 S at 3.35 to 3.56 Å. Cu has 4 S at 2.31 Å and 2 V at 2.72 Å [CuS₄ tetrahedron, angles 101 to 114°]. V has 4 S at 2.18 Å and 2 Cu at 2.72 Å [VS₄ tetrahedron]. S has 1 V at 2.18 Å, 1 Cu at 2.31 Å (V–S–Cu 75°) and 4 Rb at 3.35 to 3.56 Å. The shortest Rb–Cu distance is 3.95 Å and Rb–V 3.95 Å.", "Formation energy: −1.155 eV per atom, from bcc Rb (space group Im-3m), fcc Cu (space group Fm-3m), bcc V (space group Im-3m) and orthorhombic S₈ (space group Fddd).", "Magnetism: no moments survive from a start with parallel spins.", "Band gap (optB88-vdW): 1.26 eV, indirect, from a point near k = (0.5, 0, 0.17) to Γ. The least direct gap is 1.51 eV, at a point near k = (0.47, 0, 0). Here k is in the reciprocal axes of the conventional cell."]}, "run_times": {"this_calculation": ["VASP, optB88-vdW single point, 2 runs (16 atoms): 77 s (15 k-points, spin-polarised, light settings) and 90 s (81 k-points) on 32 vCPUs (AMD EPYC).", "The learned potential PET-OMat, finite-difference Hessian to precondition DFT's relaxation (16 atoms): 12 s on 4 vCPUs (AMD EPYC).", "VASP, optB88-vdW relaxation (16 atoms, 15 k-points, 4 steps): 4.8 min on 32 vCPUs (AMD EPYC).", "VASP, optB88-vdW single point with band energies (16 atoms, 20 k-points, bands at 82 k-points): 13 min on 32 vCPUs (AMD EPYC).", "Together these used 11 vCPU-hours."]}}